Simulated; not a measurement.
{"material": "amorphous Sb₂₂Te₇₈", "nominal_atomic_percent": {"Sb": 22.0, "Te": 78.0}, "how_its_cells_were_made": "A learned potential (a NEP) cooled 6 melts of about 100 atoms (starting temperature 1200 K) at 0.7 to 6.3 K/ps, under 0.3 GPa, and another, PET-MAD, annealed them. VASP, in r²SCAN+rVV10 without spin, then relaxed each glass's atoms and volume at 0 K. The melts were cooled under a load, which was chosen to bring six trial glasses near their measured densities. So fast a quench leaves more disorder than a real glass has, and the composition may really crystallise or unmix.", "cell": "Number 5 of 6. One cell's values scatter about the glass's.", "atoms_in_the_cell": {"Sb": 22, "Te": 78}, "structure": {"method": "A learned potential's quench, last relaxed in r²SCAN+rVV10 by our DFT code.", "cubic_cell_side_angstrom": 15.275, "positions_angstrom": {"Sb": [[2.68, 13.32, 10.95], [0.76, 5.7, 8.52], [2.6, 1.79, 8.77], [9.07, 11.33, 10.74], [14.04, 6.47, 6.54], [10.17, 1.4, 1.43], [4.63, 4.07, 1.97], [5.5, 12.65, 8.44], [12.38, 9.4, 9.31], [5.41, 11.7, 13.76], [3.74, 7.12, 6.16], [10.96, 0.19, 12.14], [4.76, 7.77, 0.15], [9.82, 11.6, 2.27], [11.29, 4.55, 10.51], [10.2, 15.03, 4.95], [13.69, 13.95, 2.52], [3.26, 12.8, 2.63], [0.36, 10.26, 2.39], [9.42, 4.39, 6.46], [6.04, 9.78, 2.67], [1.37, 5.26, 15.05]], "Te": [[8.16, 10.6, 4.42], [0.45, 11.74, 12.25], [11.03, 5.24, 4.29], [2.91, 6.37, 2.15], [3.26, 3.9, 10.76], [10.1, 10.53, 8.04], [8.06, 2.53, 4.85], [3.74, 10.63, 4.33], [11.27, 14.31, 0.25], [14.8, 7.47, 0.12], [12.8, 6.12, 12.38], [3.61, 14.41, 13.46], [12.14, 3.27, 14.89], [0.67, 0.37, 1.21], [10.63, 5.65, 0.05], [11.75, 6.8, 8.18], [4.07, 2.87, 6.18], [8.21, 12.74, 13.47], [0.7, 1.64, 12.84], [7.33, 15.09, 12.35], [2.12, 1.52, 3.36], [1.66, 9.21, 12.9], [4.75, 0.22, 9.6], [14.44, 3.61, 1.51], [15.27, 4.37, 12.37], [7.29, 8.78, 9.17], [4.6, 11.12, 10.86], [11.78, 10.24, 13.49], [1.61, 8.99, 8.66], [14.84, 9.27, 6.72], [6.6, 1.15, 6.97], [11.59, 12.54, 4.37], [6.72, 13.89, 5.8], [0.4, 0.3, 10.46], [8.05, 13.63, 9.48], [0.45, 12.52, 4.13], [9.78, 7.87, 4.43], [7.81, 6.83, 6.2], [1.99, 4.85, 5.67], [5.17, 7.29, 10.15], [3.5, 2.67, 15.03], [6.51, 5.09, 0.07], [1.17, 13.35, 14.63], [3.03, 10.19, 15.18], [6.9, 9.09, 13.54], [11.71, 13.55, 8.47], [10.11, 2.82, 12.65], [8.4, 14.73, 2.79], [11.38, 9.22, 1.77], [2.23, 12.33, 7.82], [2.03, 14.78, 6.63], [15.19, 7.77, 10.58], [7.49, 3.45, 9.88], [3.38, 6.51, 13.3], [13.38, 9.16, 3.78], [14.44, 12.66, 8.57], [14.02, 6.2, 2.51], [12.03, 1.48, 3.6], [8.73, 5.83, 10.73], [8.42, 8.94, 0.6], [4.32, 14.96, 4.17], [15.14, 2.22, 5.29], [10.84, 8.37, 11.65], [7.57, 1.52, 14.61], [14.5, 15.0, 6.86], [5.86, 10.04, 7.18], [14.37, 3.52, 9.26], [13.99, 11.77, 0.59], [5.43, 0.92, 0.98], [5.19, 5.49, 7.98], [6.0, 12.35, 1.4], [11.65, 0.89, 9.5], [12.95, 3.39, 6.84], [11.82, 12.12, 11.32], [5.74, 6.64, 4.13], [13.3, 0.3, 13.91], [5.61, 3.15, 11.95], [8.69, 4.95, 1.91]]}}, "density": {"method": "The volume that VASP's r²SCAN+rVV10 gave after the learned potential's quench.", "known_error": "It was about 4% under the measured density in 32 chalcogenide glasses and films.", "g_per_cm3": 5.89}, "thermal_conductivity": {"method": "Calculated by the harmonic theory of Allen and Feldman, in r²SCAN+rVV10 without spin, by our plane-wave PAW DFT code. That relaxed the cell's atoms again at its volume, to 0.003 eV/Å, and found its force constants by perturbation theory, at 300 eV and Γ. They were interpolated to 4×4×4 wavevectors. The long-ranged forces of the Born charges are left out in this cell, where the filled and empty levels at that k-point, which may be a defect's, lie within 0.5 eV, and the levels there are smeared by 0.05 eV. A mode's diffusivity sums its couplings to the others by the heat flux, and we gave that sum's delta function a Gaussian's standard deviation of 0.26 meV, which is four spacings of the lower half of the modes. The modes have Bose–Einstein statistics, and the structure is frozen at every temperature. Anharmonicity, the long free paths of sound waves, any electrons' heat and a film's interfaces are left out.", "known_error": "It usually reads low, and it failed its check on changes. For about 35 chalcogenide glasses and films at room temperature, it gave a median of about 0.75 of the measured value, and 0.6 to 1.15 for eight in ten. Most bulk selenides read about 0.7, as did Ge₂Sb₂Te₅, the best-measured film, while one laboratory's films and two Te-rich glasses mostly read high. It followed the changes among bulk Ge–Ga–Se glasses, but among like tellurides it did worse than assuming none. Other temperatures are unchecked, and many such glasses soften or crystallise below 600 K.", "cautions": ["Some of these results are doubtful; see the notes after them."], "at_300_k_w_per_m_k": 0.148, "along_x_y_and_z_at_300_k_w_per_m_k": [0.158, 0.154, 0.133], "by_temperature_w_per_m_k": {"100 K": 0.139, "150 K": 0.145, "200 K": 0.147, "250 K": 0.148, "300 K": 0.148, "400 K": 0.149, "500 K": 0.149, "600 K": 0.149}, "notes_on_the_results": {"cautions": ["In this cell, some interpolated modes away from Γ are imaginary, and are left out."]}}, "notes_on_the_results": {"remarks": ["3 of the 6 melts showed Bragg peaks at first, and ended amorphous only when cooled again, faster."]}, "run_times": ["r²SCAN+rVV10 relaxation, perturbation theory and Allen–Feldman sums in our DFT code (100 atoms): 3,253 s on 16 vCPUs (AMD EPYC)."]}